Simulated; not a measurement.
{"material": "amorphous SiO₂/largely crystalline HfO₂ with an oxide layer of 75% W and 25% Pb", "family": "dipole layers between amorphous silica and largely crystalline hafnia", "design": {"dopant": "Pb", "codopant": "W", "share": 75}, "added_cations_1e14_per_cm2": {"Pb": 1.81, "W": 5.44}, "method": "Learned potentials made this structure. NEP89 quenched the two films, and PET-MAD relaxed them, and then, with every mass set to 25 u, melted the middle of the stack at 5000 K, held it at 3200 K for 4.5 ps, cooled it to 1400 K in 9 ps and then to 100 K, and relaxed it. r²SCAN at 500 eV (PAW, Γ point, dipole correction) then relaxed it for up to 12 steps, towards 0.12 eV/Å. Atoms tagged 0 stayed where the potentials put them, and those tagged 2 moved as one body. The undoped stacks' and crystalline oxides' values were calculated beforehand in the DFT code, with the same PAW files. A threshold shift is the vacuum step of a blank, which is the same stack with a layer of HfO₂, less this stack's.", "check_against_measurements": "This method missed its check: for six elements, differences between mean shifts were 0.32 V off, where 0.25 was allowed and predicting no change gives 0.44. That supports a large change's direction, and not its size. The other quantities are unchecked. No measured shift was compared for Pb. No measured shift was compared for W.", "limits": "There is no silicon channel, gate metal or fixed charge, and the layer was put at the interface by hand. The potentials have no explicit long-range electrostatics. PET-MAD's energies favour large dipoles more than r²SCAN's do, so it probably exaggerates differences between layers. The slab's free faces can set its gap. The melt's height is fixed by an assumed volume for each oxide, which the added thickness mostly repeats.", "note": "This is one small glass. Its step scatters from glass to glass by 0.6 to 1.2 V, depending on the layer, so only the mean of many is a prediction. A state's shares are as the DFT code divides it among the atoms, and another division would give other shares.", "zero_of_the_shifts": "The blank only adds HfO₂ to HfO₂, which should shift nothing, yet its vacuum step lies 0.26 ± 0.05 V from that of the stack with no layer, for an unknown cause. So the zero of these shifts is unsure by about that much, and those from the blank were mostly more negative than the measured ones.", "threshold_shift_of_all_cells_V": {"mean": -0.523, "standard_error": 0.065, "cells": 128, "mean_from_the_stack_with_no_layer": -0.258}, "r2SCAN": {"vacuum_step_hafnia_less_silica_eV": -0.182, "slab_gap_eV": 3.298, "highest_filled_state_shares": {"O": 0.94, "Si": 0.01, "Hf": 0.03, "W": 0.01, "Pb": 0.01}, "lowest_empty_state_shares": {"O": 0.56, "Si": 0.44, "Hf": 0.0, "W": 0.0, "Pb": 0.0}, "threshold_shift_V": -1.68, "largest_force_left_eV_per_angstrom": 0.105, "dopants": {"Pb": {"effective_coordination_number": 3.43, "oxygen_bond_angstrom": 2.371, "share_of_its_oxygens_on_Si": 0.14, "share_of_its_oxygens_on_Hf": 0.43}, "W": {"effective_coordination_number": 4.18, "oxygen_bond_angstrom": 1.815, "share_of_its_oxygens_on_Si": 0.08, "share_of_its_oxygens_on_Hf": 0.5}}, "Si_O_Si_bridges": 44, "oxygens_on_one_Si": 7, "O_O_bonds": 0}, "structure_from_the_learned_potentials": {"cell_angstrom": [10.5, 10.5, 31.0], "elements": "O O O O Si O Si O O O O O Si O O Si Si Si O Si Si O O O Si O Si O O Si O O O Si O O O O O Si Si O O Si O O O O O Si Si O O O O O O Si Si O Si O O O Si Si O O Si O O Si O Hf Hf O O O O O O O O O O O O Hf O O Hf Hf O O O Hf Hf O O Hf O Hf Hf O Hf Hf Hf Hf O O Hf O Hf O O O O O O O O O O Hf O O O O Hf Hf Hf Hf O O O O Hf O Hf O O Hf O O W Pb O O W O W O O O O O O O O O O O O W W W O O O Pb O O", "tags": "0100111100100001010001101111000100100000111011001000101111110001101011012121122222111221122212221112111211211122221211112111212221121222222121111111111111111111111111111111", "positions_angstrom": [[7.958, 3.794, 7.843], [6.246, 8.822, 10.274], [5.118, 6.359, 5.543], [9.864, 5.05, 6.292], [2.984, 9.41, 9.856], [1.283, 3.339, 10.338], [1.892, 4.311, 11.587], [4.862, 10.455, 12.013], [9.252, 0.925, 7.995], [0.346, 1.408, 5.862], [2.565, 1.194, 12.71], [6.62, 9.999, 7.857], [1.799, 3.466, 8.806], [5.679, 4.941, 7.632], [5.818, 0.955, 5.684], [0.028, 6.854, 11.602], [1.825, 1.175, 6.539], [5.144, 8.948, 11.545], [1.164, 7.209, 6.75], [4.845, 2.131, 6.235], [5.746, 4.946, 5.999], [4.257, 2.134, 10.919], [7.142, 4.047, 12.763], [1.703, 10.051, 6.545], [1.423, 0.21, 12.083], [3.712, 8.397, 10.937], [7.36, 8.526, 13.476], [3.504, 4.562, 11.298], [5.318, 7.782, 7.873], [0.31, 5.913, 7.324], [3.46, 8.271, 6.198], [1.674, 3.808, 13.064], [8.858, 8.914, 9.024], [5.643, 9.071, 8.806], [1.565, 9.344, 12.936], [2.117, 8.838, 8.624], [7.311, 4.863, 5.535], [4.976, 3.59, 5.483], [1.847, 2.175, 7.827], [2.095, 8.552, 7.025], [9.575, 7.556, 9.599], [8.316, 9.374, 12.422], [8.238, 0.588, 10.352], [9.296, 1.217, 6.365], [7.722, 6.938, 13.56], [3.421, 3.721, 8.92], [4.357, 10.012, 9.124], [9.771, 6.56, 8.35], [9.03, 6.649, 10.862], [6.4, 3.652, 8.316], [5.002, 7.804, 6.273], [8.697, 2.614, 5.789], [0.389, 8.025, 10.464], [8.28, 0.032, 5.816], [10.321, 0.62, 12.03], [5.933, 3.75, 9.861], [1.724, 7.655, 14.968], [8.469, 10.429, 8.967], [4.164, 1.374, 12.338], [10.458, 7.311, 13.121], [6.719, 10.214, 6.22], [3.318, 1.574, 5.961], [5.481, 2.404, 7.745], [1.07, 5.688, 11.345], [8.675, 0.41, 11.966], [8.514, 4.124, 6.347], [1.991, 10.453, 10.567], [6.064, 8.851, 5.595], [4.331, 3.603, 10.26], [5.832, 8.318, 12.853], [1.253, 4.799, 8.057], [0.713, 8.465, 13.979], [6.287, 2.42, 23.693], [3.985, 6.153, 21.322], [7.752, 2.417, 25.086], [5.994, 2.078, 16.271], [10.223, 3.889, 21.921], [1.034, 5.92, 23.696], [1.034, 9.424, 23.693], [1.037, 2.423, 23.703], [9.01, 9.433, 23.496], [3.798, 7.674, 25.452], [7.981, 0.56, 17.405], [1.935, 1.775, 15.641], [5.003, 2.811, 19.595], [6.604, 4.165, 25.515], [3.761, 9.434, 23.497], [6.038, 9.464, 21.234], [4.238, 9.302, 20.211], [3.796, 4.172, 25.463], [5.174, 7.668, 23.987], [7.757, 5.917, 25.085], [9.394, 0.074, 19.46], [1.359, 7.672, 25.505], [9.012, 2.421, 23.504], [5.168, 0.67, 23.985], [1.247, 7.288, 20.033], [10.21, 0.922, 21.883], [2.454, 7.563, 21.75], [10.418, 0.673, 23.988], [2.393, 1.13, 21.258], [8.813, 10.425, 15.682], [2.781, 9.599, 21.484], [6.61, 7.668, 25.511], [9.227, 5.559, 21.156], [3.99, 2.496, 21.329], [7.757, 9.421, 25.082], [0.92, 2.491, 20.795], [3.072, 6.594, 19.548], [7.589, 0.41, 21.564], [2.506, 5.92, 25.082], [6.284, 9.419, 23.697], [2.505, 2.421, 25.09], [9.044, 4.172, 25.459], [4.968, 0.676, 21.904], [1.352, 0.67, 25.514], [9.486, 2.588, 19.94], [1.017, 1.926, 18.791], [7.66, 8.59, 20.573], [4.924, 4.27, 21.835], [9.044, 0.669, 25.46], [8.226, 5.34, 19.454], [2.453, 3.723, 20.96], [6.483, 4.4, 19.838], [6.601, 0.67, 25.511], [6.411, 4.648, 17.733], [3.794, 0.673, 25.459], [1.356, 4.174, 25.517], [10.422, 7.673, 23.983], [8.405, 2.211, 21.582], [9.34, 9.516, 21.199], [10.42, 4.169, 23.991], [5.492, 6.074, 19.962], [9.011, 5.923, 23.499], [9.048, 7.674, 25.452], [3.764, 5.918, 23.499], [2.505, 9.424, 25.08], [3.761, 2.425, 23.505], [5.169, 4.166, 23.99], [7.577, 4.027, 21.535], [6.285, 5.916, 23.7], [6.933, 2.526, 14.123], [9.991, 7.543, 21.666], [9.218, 3.273, 17.435], [9.282, 1.479, 18.321], [4.829, 7.584, 18.341], [2.385, 9.99, 17.303], [1.002, 9.312, 20.509], [2.018, 1.174, 17.288], [10.401, 0.764, 16.991], [6.431, 5.706, 12.869], [5.9, 6.114, 11.288], [8.805, 6.184, 16.746], [3.672, 1.89, 17.722], [7.602, 4.16, 15.314], [5.218, 7.703, 21.963], [8.521, 1.603, 14.9], [7.366, 9.279, 14.884], [10.252, 9.347, 14.86], [7.249, 2.296, 18.972], [0.345, 5.591, 20.092], [3.505, 6.436, 16.762], [5.606, 0.072, 18.326], [1.787, 6.648, 16.508], [5.648, 1.753, 17.995], [8.078, 4.646, 16.967], [4.939, 2.126, 13.546], [7.658, 1.435, 12.598], [5.037, 5.494, 13.893], [3.077, 3.699, 14.725], [1.209, 5.052, 16.168], [1.011, 7.407, 17.944]]}, "structure_after_r2SCAN": {"cell_angstrom": [10.5, 10.5, 31.0], "elements": "O O O O Si O Si O O O O O Si O O Si Si Si O Si Si O O O Si O Si O O Si O O O Si O O O O O Si Si O O Si O O O O O Si Si O O O O O O Si Si O Si O O O Si Si O O Si O O Si O Hf Hf O O O O O O O O O O O O Hf O O Hf Hf O O O Hf Hf O O Hf O Hf Hf O Hf Hf Hf Hf O O Hf O Hf O O O O O O O O O O Hf O O O O Hf Hf Hf Hf O O O O Hf O Hf O O Hf O O W Pb O O W O W O O O O O O O O O O O O W W W O O O Pb O O", "tags": "0100111100100001010001101111000100100000111011001000101111110001101011012121122222111221122212221112111211211122221211112111212221121222222121111111111111111111111111111111", "positions_angstrom": [[7.958, 3.794, 7.843], [6.259, 8.801, 10.262], [5.118, 6.359, 5.543], [9.864, 5.05, 6.292], [3.0, 9.387, 9.869], [1.273, 3.32, 10.327], [1.862, 4.282, 11.593], [4.898, 10.456, 11.959], [9.252, 0.925, 7.995], [0.346, 1.408, 5.862], [2.637, 1.149, 12.778], [6.62, 9.999, 7.857], [1.799, 3.466, 8.806], [5.679, 4.941, 7.632], [5.818, 0.955, 5.684], [0.021, 6.846, 11.62], [1.825, 1.175, 6.539], [5.176, 8.938, 11.548], [1.164, 7.209, 6.75], [4.845, 2.131, 6.235], [5.746, 4.946, 5.999], [4.296, 2.2, 11.037], [7.164, 3.989, 13.003], [1.703, 10.051, 6.545], [1.498, 0.166, 12.154], [3.747, 8.37, 10.932], [7.397, 8.53, 13.494], [3.458, 4.601, 11.285], [5.318, 7.782, 7.873], [0.31, 5.913, 7.324], [3.46, 8.271, 6.198], [1.647, 3.721, 13.047], [8.858, 8.914, 9.024], [5.643, 9.071, 8.806], [1.658, 9.288, 12.987], [2.117, 8.838, 8.624], [7.311, 4.863, 5.535], [4.976, 3.59, 5.483], [1.847, 2.175, 7.827], [2.095, 8.552, 7.025], [9.581, 7.551, 9.611], [8.368, 9.328, 12.412], [8.372, 0.605, 10.421], [9.296, 1.217, 6.365], [7.745, 6.939, 13.645], [3.424, 3.69, 8.944], [4.357, 10.012, 9.124], [9.771, 6.56, 8.35], [9.023, 6.662, 10.874], [6.4, 3.652, 8.316], [5.002, 7.804, 6.273], [8.697, 2.614, 5.789], [0.405, 8.005, 10.466], [8.28, 0.032, 5.816], [10.402, 0.577, 12.122], [5.928, 3.763, 9.858], [1.725, 7.621, 15.069], [8.546, 10.447, 9.034], [4.235, 1.356, 12.411], [10.498, 7.308, 13.137], [6.719, 10.214, 6.22], [3.318, 1.574, 5.961], [5.481, 2.404, 7.745], [1.014, 5.644, 11.362], [8.757, 0.383, 12.054], [8.514, 4.124, 6.347], [2.027, 10.424, 10.615], [6.064, 8.851, 5.595], [4.331, 3.627, 10.298], [5.878, 8.335, 12.855], [1.253, 4.799, 8.057], [0.773, 8.428, 14.026], [6.371, 2.098, 23.905], [4.032, 5.82, 21.53], [7.836, 2.095, 25.297], [6.084, 1.777, 16.484], [10.332, 3.578, 22.132], [1.118, 5.598, 23.908], [1.118, 9.102, 23.904], [1.121, 2.101, 23.914], [9.094, 9.111, 23.707], [3.882, 7.352, 25.664], [8.072, 0.319, 17.578], [2.02, 1.68, 15.838], [5.09, 2.453, 19.84], [6.688, 3.843, 25.727], [3.845, 9.112, 23.708], [6.122, 9.141, 21.446], [4.302, 8.97, 20.424], [3.88, 3.85, 25.674], [5.258, 7.346, 24.198], [7.841, 5.595, 25.296], [9.491, -0.205, 19.639], [1.443, 7.35, 25.717], [9.096, 2.099, 23.715], [5.252, 0.348, 24.197], [1.312, 6.973, 20.203], [10.291, 0.612, 22.085], [2.511, 7.231, 21.941], [10.502, 0.351, 24.199], [2.474, 0.805, 21.487], [8.886, 10.357, 15.796], [2.844, 9.264, 21.703], [6.694, 7.346, 25.723], [9.31, 5.233, 21.359], [4.067, 2.153, 21.564], [7.841, 9.099, 25.294], [1.022, 2.189, 21.003], [3.128, 6.261, 19.734], [7.676, 0.081, 21.791], [2.59, 5.598, 25.294], [6.368, 9.097, 23.908], [2.589, 2.099, 25.302], [9.128, 3.85, 25.671], [5.056, 0.352, 22.116], [1.437, 0.348, 25.726], [9.598, 2.308, 20.149], [1.148, 1.639, 19.002], [7.736, 8.29, 20.742], [5.03, 3.937, 22.038], [9.128, 0.347, 25.672], [8.246, 5.004, 19.694], [2.554, 3.416, 21.195], [6.515, 4.067, 20.141], [6.685, 0.348, 25.723], [6.392, 4.246, 18.033], [3.879, 0.351, 25.67], [1.44, 3.852, 25.728], [10.506, 7.351, 24.195], [8.509, 1.876, 21.786], [9.417, 9.206, 21.381], [10.504, 3.847, 24.203], [5.55, 5.761, 20.207], [9.095, 5.601, 23.711], [9.133, 7.352, 25.664], [3.848, 5.596, 23.711], [2.59, 9.102, 25.292], [3.846, 2.103, 23.716], [5.253, 3.844, 24.202], [7.678, 3.688, 21.788], [6.369, 5.594, 23.912], [6.99, 2.415, 14.308], [10.052, 7.227, 21.865], [9.258, 3.028, 17.661], [9.368, 1.221, 18.533], [4.912, 7.291, 18.588], [2.407, 9.772, 17.354], [1.076, 8.993, 20.708], [2.109, 0.965, 17.45], [10.483, 0.6, 17.146], [6.461, 5.654, 13.047], [5.932, 5.994, 11.448], [8.712, 5.957, 17.105], [3.781, 1.588, 17.929], [7.554, 3.994, 15.591], [5.285, 7.382, 22.175], [8.606, 1.553, 15.068], [7.412, 9.325, 14.876], [10.287, 9.332, 14.854], [7.358, 1.967, 19.242], [0.396, 5.282, 20.252], [3.535, 6.362, 16.863], [5.724, -0.22, 18.559], [1.828, 6.588, 16.602], [5.76, 1.459, 18.217], [8.061, 4.38, 17.269], [5.017, 2.02, 13.655], [7.75, 1.387, 12.725], [5.053, 5.53, 14.057], [2.962, 3.587, 14.791], [1.258, 5.001, 16.182], [1.064, 7.199, 18.109]]}, "run_times": ["melt and quench of 2 cells with the learned potential PET-MAD, 64 runs (172 atoms): 2,232 to 5,396 s each on 4 vCPUs (AMD EPYC, Intel Xeon).", "r²SCAN relaxation, 128 runs (172 atoms): 120 to 1,000 s each on 16 vCPUs (AMD EPYC, Intel Xeon).", "HSE06 single point, 4 runs (172 atoms): 479 to 562 s each on 16 vCPUs (AMD EPYC)."]}